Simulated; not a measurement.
{"formula": "MnFeSn", "space_group": "Cmcm", "property": "magnetic ground state among collinear orders", "method": {"name": "r²SCAN", "program": "dft", "known_error": "On metals of V to Ni other than oxides and halides in our tests, it told rightly whether a magnet has a net moment or is an antiferromagnet in 82 of 96, made strong magnets' net moments 14% too large on average, and gave moments to 13 of 22 that have no magnetic order. Its competing phases and elements may have used one too. Put on one zero, their energies agreed within 0.13 meV per atom in nine of ten, but about one magnetic run in fifty ended in another state."}, "notes": ["The moments are spins alone, and a site's is that within a sphere whose radius is about 0.4 of its atom's shortest bond.", "The values with spin–orbit coupling rest on a further run, with no atom moved and the spins started along c. All the others leave it out.", "r²SCAN puts the magnetic metals Cr, Fe and Co too low in energy beside many of their compounds, so one that has been made can seem unstable, most of all where that element is among its competing phases. r²SCAN puts grey tin, the reference for Sn, about 0.1 eV per atom too far below white tin, the metal (against the real difference in Mehl et al., arXiv:2010.07168). So a metal's formation energy can be about 0.1 eV too high for each Sn atom, as our fit to measured intermetallics also finds, with a wide scatter. That changes its energy above the hull only where elemental Sn is a competing phase.", "r²SCAN can give a metal moments that are too large, or that the real one lacks, and can choose the wrong order.", "r²SCAN's large moments on Mn made several metals' volumes over 5% too large in our tests."], "caution": "Some of these results are doubtful; see the notes after them.", "values": {"magnetic_order": "antiferromagnetic", "kind_of_order_is_decided_in_this_method": true, "net_moment_μB_per_formula_unit": 0.0, "site_moments_μB": {"Mn": [3.69, -3.69], "Fe": [2.53, -2.53]}, "with_spin_orbit": {"sizes_of_spin_moments_μB": {"Mn": 3.69, "Fe": 2.53}}, "without_it_on_the_same_k_points": {"sizes_of_spin_moments_μB": {"Mn": 3.69, "Fe": 2.53}}, "list_of_orders_from_another_structure_or_filling": [{"order": "spins opposed in half of the Mn–Mn pairs at 2.74 Å, 1/4 of the Fe–Mn pairs at 2.93 Å and half of the Fe–Fe pairs at 3.77 Å", "energy_meV_per_magnetic_atom": -17.0}, {"order": "the ground state's order (spins opposed in none of the Mn–Mn pairs at 2.74 Å, 1/3 of the Fe–Mn pairs at 2.93 Å and 2/3 of the Fe–Fe pairs at 3.77 Å)", "energy_meV_per_magnetic_atom": -11.8}, {"order": "spins opposed in none of the Mn–Mn pairs at 2.74 Å, 2/3 of the Fe–Mn pairs at 2.93 Å and 2/3 of the Fe–Fe pairs at 3.77 Å", "energy_meV_per_magnetic_atom": -4.8}, {"order": "parallel spins", "energy_meV_per_magnetic_atom": 0}, {"order": "spins opposed in all of the Mn–Mn pairs at 2.74 Å, half of the Fe–Mn pairs at 2.93 Å and none of the Fe–Fe pairs at 3.77 Å", "energy_meV_per_magnetic_atom": 25}, {"order": "Fe opposed to Mn (spins opposed in none of the Mn–Mn pairs at 2.74 Å, all of the Fe–Mn pairs at 2.93 Å and none of the Fe–Fe pairs at 3.77 Å)", "energy_meV_per_magnetic_atom": 109}]}, "structure": {"cell": {"a": 4.245, "b": 8.14, "c": 5.547}, "sites": [["Mn", "4a", 0, 0, 0], ["Fe", "4c", 0, 0.3715, 0.25], ["Sn", "4c", 0, 0.6866, 0.25]], "relaxed_in": "r²SCAN", "starting_structure": "a guess, made by putting other elements into a known structure and scaling its cell"}, "ground_state": {"method": "r²SCAN", "program": "dft", "energy_above_hull_meV_per_atom": 130}, "notes_on_the_results": {"notes": ["By their coarse meshes of k-points, the list's energies can be several meV off.", "The runs in the list of orders had another structure, spin state or filling of the orbitals than the ground state, so their energies don't measure the coupling of its spins.", "The crystal's relaxation began in space group P6_3/mmc with 6 atoms in the primitive cell, and didn't keep that symmetry.", "Spins are parallel out to 2.77 Å, and opposed in all of the Fe–Mn pairs at 3.33 Å and in none of the Fe–Fe pairs at 3.47 Å. The spins form (010) layers 1.1 to 2.0 Å apart, three up and three down. In the usual hexagonal axes of the undistorted crystal, they are (100) layers.", "This is the lowest state found from nine collinear starts. The list's distances and energies, per Mn or Fe atom, are from rougher runs with fewer k-points, on the structure to which parallel spins first relaxed. With the two compared states relaxed and with the full k-points, this state lies 8.1 meV per Mn or Fe atom below parallel spins. The order that is lowest in the list was relaxed too, and ended clearly higher. The list leaves out further states, from +25 up.", "Parallel spins gain 83 meV per Mn or Fe atom by a distortion that changes the crystal's symmetry, to which an opposed order led, and the comparison allows for that."]}}